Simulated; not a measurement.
{"formula": "La2Y3Pt4", "space_group": "P2_1/c", "property": "Bader charges", "method": {"name": "r²SCAN, with Bader's analysis of the density", "program": "our DFT code", "known_error": "In our tests on over 100 crystals, our DFT code's and VASP's mean charges of an element differed by 0.01 e in the median, and by about 0.3 e at most, in perchlorates, where our DFT code's match a calculation with all the electrons."}, "notes": ["Sites are numbered by element in the order of the structure's list, and are given only where an element's atoms differ by 0.05 e or more.", "A Bader charge is not an oxidation state: in a salt it's usually smaller, and in an alloy it also counts how the atoms share the space.", "Our own script averages the atoms' charges, and gives any maximum of the density on a bond between two like atoms of a non-metal or metalloid to those atoms.", "Electrons between the atoms, as in an electride, count as an atom's unless the density has a maximum there.", "The values leave out spin–orbit coupling."], "structure": {"cell": {"a": 7.62, "b": 7.651, "c": 8.024, "beta": 108.97}, "sites": [["La", "4e", 0.3013, 0.1769, 0.4104], ["Y", "2a", 0, 0, 0], ["Y", "4e", 0.2549, 0.6634, 0.2505], ["Pt", "4e", 0.0012, 0.1341, 0.6255], ["Pt", "4e", 0.4063, 0.5387, 0.6311]], "relaxed_in": "r²SCAN", "starting_structure": "a calculated one from the Alexandria database"}, "values": {"mean_charges_e": {"La": 1.47, "Y": 1.65, "Pt": -1.97}, "charges_of_unlike_sites_e": {"Y1": 1.61, "Y2": 1.67}, "mean_basin_volumes_Å3": {"La": 23.3, "Y": 15.7, "Pt": 31.9}}, "ground_state": {"method": "r²SCAN", "program": "our DFT code", "energy_above_hull_meV_per_atom": 0, "magnetic_order": "none"}, "run_times": {"this_property": ["Our DFT code, r²SCAN single point with Bader charges (18 atoms, 252 k-points): 33 s on 16 vCPUs (AMD EPYC)."]}}